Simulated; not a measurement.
{"material": "amorphous SiO₂/largely crystalline HfO₂ with an oxide layer of 75% Al and 25% Y", "family": "dipole layers between amorphous silica and largely crystalline hafnia", "design": {"dopant": "Al", "codopant": "Y", "share": 25}, "added_cations_1e14_per_cm2": {"Al": 5.44, "Y": 1.81}, "method": "Learned potentials made this structure. NEP89 quenched the two films, and PET-MAD relaxed them, and then, with every mass set to 25 u, melted the middle of the stack at 5000 K, held it at 3200 K for 4.5 ps, cooled it to 1400 K in 9 ps and then to 100 K, and relaxed it. r²SCAN at 500 eV (PAW, Γ point, dipole correction) then relaxed it for up to 12 steps, towards 0.12 eV/Å. Atoms tagged 0 stayed where the potentials put them, and those tagged 2 moved as one body. The undoped stacks' and crystalline oxides' values were calculated beforehand in the DFT code, with the same PAW files. A threshold shift is the vacuum step of a blank, which is the same stack with a layer of HfO₂, less this stack's.", "check_against_measurements": "This method missed its check: for six elements, differences between mean shifts were 0.32 V off, where 0.25 was allowed and predicting no change gives 0.44. That supports a large change's direction, and not its size. The other quantities are unchecked. Measured with Al alone, in other stacks: +40 mV for each 10¹⁴/cm² (Suarez-Segovia et al., IEEE Electron Device Letters), and +0.12 V for 0.56 nm of its oxide (Zheng et al., IEEE Transactions on Electron Devices, 2022). Measured with Y alone, in other stacks: −0.14 V for 0.1 nm of its oxide, and −0.22 V for 0.7 nm (Zheng et al., IEEE Transactions on Electron Devices, 2022).", "limits": "There is no silicon channel, gate metal or fixed charge, and the layer was put at the interface by hand. The potentials have no explicit long-range electrostatics. PET-MAD's energies favour large dipoles more than r²SCAN's do, so it probably exaggerates differences between layers. The slab's free faces can set its gap. The melt's height is fixed by an assumed volume for each oxide, which the added thickness mostly repeats.", "note": "This is one small glass. Its step scatters from glass to glass by 0.6 to 1.2 V, depending on the layer, so only the mean of many is a prediction. A state's shares are as the DFT code divides it among the atoms, and another division would give other shares.", "zero_of_the_shifts": "The blank only adds HfO₂ to HfO₂, which should shift nothing, yet its vacuum step lies 0.26 ± 0.05 V from that of the stack with no layer, for an unknown cause. So the zero of these shifts is unsure by about that much, and those from the blank were mostly more negative than the measured ones. This layer's mean shift is negative from the blank and positive from the stack with no layer, so the calculation doesn't show which way it moves a threshold.", "threshold_shift_of_all_cells_V": {"mean": -0.074, "standard_error": 0.081, "cells": 128, "mean_from_the_stack_with_no_layer": 0.19}, "r2SCAN": {"vacuum_step_hafnia_less_silica_eV": -0.207, "slab_gap_eV": 3.906, "highest_filled_state_shares": {"Si": 0.0, "O": 0.96, "Hf": 0.04, "Al": 0.0, "Y": 0.0}, "lowest_empty_state_shares": {"Si": 0.04, "O": 0.55, "Hf": 0.37, "Al": 0.02, "Y": 0.02}, "threshold_shift_V": -1.571, "largest_force_left_eV_per_angstrom": 0.095, "dopants": {"Al": {"effective_coordination_number": 4.35, "oxygen_bond_angstrom": 1.807, "share_of_its_oxygens_on_Si": 0.39, "share_of_its_oxygens_on_Hf": 0.61}, "Y": {"effective_coordination_number": 5.43, "oxygen_bond_angstrom": 2.291, "share_of_its_oxygens_on_Si": 0.58, "share_of_its_oxygens_on_Hf": 0.5}}, "Si_O_Si_bridges": 42, "oxygens_on_one_Si": 12, "O_O_bonds": 0}, "structure_from_the_learned_potentials": {"cell_angstrom": [10.5, 10.5, 29.0], "elements": "Si O O Si O O O O O O O O O O Si O O O O Si O Si O Si O O O Si O O Si O Si Si O O O O O Si O O Si Si Si Si Si O O O O O O Si Si O O O Si Si Si Si O O O O O O Si Si O O O O O Hf O O Hf Hf O O O Hf Hf O Hf O Hf O O Hf O O O O O O O O O O Hf Hf O Hf O Hf Hf Hf O O Hf O O O O O O O O Hf O O O O O O Hf O O Hf O Hf Hf O Hf O Hf Hf Hf O O O O Al Y O O Al O O O O O Al O Y Al Al O O Al O", "tags": "01100000110010110111111101010010011001101110101111100110110000110000011012222112121222122211122222122121112111112111221112112121122211112221212211111111111111111111", "positions_angstrom": [[5.218, 5.362, 8.131], [2.3, 6.416, 11.05], [9.271, 4.804, 10.606], [4.324, 3.213, 6.242], [1.137, 1.319, 6.058], [6.629, 0.207, 6.26], [0.399, 10.289, 8.212], [4.559, 6.758, 7.572], [1.806, 3.958, 10.229], [0.866, 4.67, 12.455], [2.836, 3.386, 5.6], [2.194, 7.564, 6.788], [1.052, 8.859, 10.214], [7.838, 1.337, 8.378], [1.268, 2.642, 9.43], [0.014, 6.695, 9.863], [4.456, 1.588, 6.371], [8.875, 9.138, 9.632], [5.247, 4.675, 14.287], [9.217, 1.673, 12.323], [5.352, 5.105, 9.717], [4.743, 9.554, 9.486], [4.173, 10.393, 10.749], [5.918, 3.704, 10.371], [0.028, 6.51, 5.639], [7.9, 7.806, 11.601], [10.154, 7.907, 7.793], [1.0, 7.37, 10.953], [5.563, 3.87, 5.366], [4.366, 4.037, 7.665], [2.181, 4.851, 11.511], [4.326, 9.26, 6.419], [7.028, 4.199, 6.068], [9.276, 5.799, 9.251], [3.53, 4.474, 12.342], [3.38, 8.829, 8.784], [7.637, 2.713, 6.276], [3.054, 9.032, 13.17], [4.804, 2.5, 10.318], [1.472, 2.885, 6.336], [9.394, 5.92, 13.138], [7.937, 6.724, 9.245], [9.739, 4.631, 12.174], [0.607, 7.782, 6.47], [3.082, 8.205, 14.508], [0.201, 0.11, 6.591], [7.638, 8.122, 10.067], [6.092, 4.056, 11.942], [8.548, 0.694, 13.475], [9.1, 3.266, 12.744], [6.097, 8.646, 9.768], [1.792, 2.91, 7.928], [9.182, 0.542, 6.279], [5.066, 5.066, 12.71], [8.464, 2.178, 9.592], [9.522, 5.233, 7.689], [7.335, 3.383, 9.659], [2.241, 1.457, 10.061], [10.381, 8.952, 9.025], [7.81, 1.194, 6.776], [5.103, 0.162, 6.812], [3.623, 8.076, 7.358], [10.104, 2.484, 9.389], [8.27, 1.431, 11.013], [5.194, 0.178, 8.42], [0.514, 9.245, 5.755], [6.644, 5.122, 7.363], [0.252, 3.848, 5.863], [9.777, 5.136, 6.102], [3.695, 1.465, 10.892], [2.783, 9.177, 15.788], [8.309, 4.967, 5.38], [10.448, 4.736, 19.959], [5.263, 8.451, 21.809], [5.264, 5.732, 21.625], [1.766, 6.986, 23.207], [1.765, 5.732, 21.625], [9.969, 0.014, 16.538], [8.433, 6.887, 16.189], [5.261, 1.731, 23.198], [7.376, 9.543, 19.634], [3.511, 0.438, 23.563], [1.867, 10.089, 17.808], [7.012, 9.568, 22.095], [0.013, 4.323, 22.113], [1.76, 3.206, 21.816], [4.804, 5.831, 16.003], [7.01, 2.878, 23.632], [8.76, 1.731, 23.201], [8.763, 3.209, 21.82], [8.723, 5.493, 17.535], [1.439, 0.222, 15.96], [7.618, 1.099, 17.767], [7.012, 8.132, 23.629], [1.756, 0.482, 21.612], [8.767, 5.737, 21.631], [8.76, 0.484, 21.612], [1.765, 8.453, 21.809], [8.431, 8.41, 17.492], [0.011, 2.877, 23.634], [5.261, 0.48, 21.611], [5.742, 1.296, 14.527], [3.513, 4.321, 22.105], [1.859, 0.513, 19.572], [1.744, 7.426, 18.919], [5.333, 5.489, 19.492], [3.514, 8.134, 23.628], [1.706, 5.586, 19.468], [6.1, 0.707, 16.597], [3.15, 3.267, 17.35], [4.693, 7.36, 18.974], [4.737, 2.178, 16.707], [5.264, 6.984, 23.208], [7.169, 6.964, 14.327], [6.433, 6.783, 16.824], [5.196, 9.596, 17.439], [7.01, 0.436, 23.568], [3.516, 5.689, 23.58], [3.316, 9.675, 19.864], [4.786, 4.661, 17.686], [3.191, 6.81, 16.773], [3.514, 9.569, 22.091], [2.345, 2.237, 18.811], [3.486, 4.72, 19.963], [7.014, 5.689, 23.585], [1.654, 4.778, 17.627], [8.764, 8.455, 21.817], [10.452, 10.305, 19.705], [8.544, 5.309, 19.465], [5.263, 3.205, 21.813], [0.021, 5.69, 23.588], [1.76, 1.731, 23.2], [6.957, 4.228, 19.913], [6.467, 8.259, 18.428], [8.887, 10.231, 18.433], [7.116, 6.72, 19.57], [0.015, 9.571, 22.093], [0.008, 0.436, 23.568], [8.766, 6.988, 23.213], [3.186, 8.514, 18.044], [7.013, 4.323, 22.11], [2.028, 6.931, 14.464], [3.511, 2.878, 23.629], [0.018, 8.134, 23.627], [5.236, 6.583, 12.315], [1.795, 5.792, 16.108], [3.996, 2.622, 14.352], [0.496, 7.816, 12.407], [3.065, 4.519, 15.57], [8.383, 7.383, 13.15], [6.217, 9.338, 12.974], [4.571, 7.554, 14.739], [9.377, 8.223, 14.434], [0.032, 6.25, 15.668], [3.281, 1.579, 12.455], [0.29, 7.009, 14.04], [7.506, 10.095, 15.403], [1.596, 10.258, 12.218], [9.298, 10.069, 14.889], [5.772, 7.777, 13.461], [0.207, 1.326, 11.982], [0.539, 10.274, 14.231], [6.839, 0.142, 13.835], [2.304, 1.982, 15.788]]}, "structure_after_r2SCAN": {"cell_angstrom": [10.5, 10.5, 29.0], "elements": "Si O O Si O O O O O O O O O O Si O O O O Si O Si O Si O O O Si O O Si O Si Si O O O O O Si O O Si Si Si Si Si O O O O O O Si Si O O O Si Si Si Si O O O O O O Si Si O O O O O Hf O O Hf Hf O O O Hf Hf O Hf O Hf O O Hf O O O O O O O O O O Hf Hf O Hf O Hf Hf Hf O O Hf O O O O O O O O Hf O O O O O O Hf O O Hf O Hf Hf O Hf O Hf Hf Hf O O O O Al Y O O Al O O O O O Al O Y Al Al O O Al O", "tags": "01100000110010110111111101010010011001101110101111100110110000110000011012222112121222122211122222122121112111112111221112112121122211112221212211111111111111111111", "positions_angstrom": [[5.218, 5.362, 8.131], [2.114, 6.419, 11.165], [9.082, 4.828, 10.554], [4.324, 3.213, 6.242], [1.137, 1.319, 6.058], [6.629, 0.207, 6.26], [0.399, 10.289, 8.212], [4.559, 6.758, 7.572], [1.656, 3.997, 10.208], [0.587, 4.657, 12.423], [2.836, 3.386, 5.6], [2.194, 7.564, 6.788], [1.002, 8.859, 10.245], [7.838, 1.337, 8.378], [1.173, 2.664, 9.411], [-0.096, 6.718, 9.892], [4.456, 1.588, 6.371], [8.859, 9.154, 9.601], [4.897, 4.62, 14.35], [8.979, 1.722, 12.408], [5.303, 5.109, 9.718], [4.709, 9.577, 9.489], [4.116, 10.416, 10.735], [5.756, 3.688, 10.416], [0.028, 6.51, 5.639], [7.796, 7.789, 11.52], [10.154, 7.907, 7.793], [0.841, 7.397, 11.024], [5.563, 3.87, 5.366], [4.366, 4.037, 7.665], [1.94, 4.841, 11.543], [4.326, 9.26, 6.419], [7.028, 4.199, 6.068], [9.191, 5.83, 9.223], [3.262, 4.396, 12.381], [3.38, 8.829, 8.784], [7.637, 2.713, 6.276], [2.785, 9.063, 13.236], [4.607, 2.519, 10.35], [1.472, 2.885, 6.336], [9.105, 5.983, 13.083], [7.876, 6.779, 9.133], [9.465, 4.679, 12.154], [0.607, 7.782, 6.47], [2.705, 8.207, 14.565], [0.201, 0.11, 6.591], [7.595, 8.152, 10.003], [5.855, 4.052, 11.994], [8.215, 0.75, 13.51], [8.769, 3.333, 12.716], [6.057, 8.671, 9.732], [1.792, 2.91, 7.928], [9.182, 0.542, 6.279], [4.784, 5.01, 12.77], [8.378, 2.172, 9.626], [9.522, 5.233, 7.689], [7.173, 3.301, 9.737], [2.08, 1.454, 10.072], [10.381, 8.952, 9.025], [7.81, 1.194, 6.776], [5.103, 0.162, 6.812], [3.623, 8.076, 7.358], [10.015, 2.504, 9.394], [8.202, 1.371, 11.013], [5.194, 0.178, 8.42], [0.514, 9.245, 5.755], [6.644, 5.122, 7.363], [0.252, 3.848, 5.863], [9.777, 5.136, 6.102], [3.524, 1.439, 10.909], [2.366, 9.17, 15.838], [8.309, 4.967, 5.38], [9.86, 4.628, 19.953], [4.649, 8.381, 21.806], [4.65, 5.662, 21.621], [1.153, 6.916, 23.203], [1.152, 5.663, 21.621], [9.513, 0.054, 16.546], [8.004, 6.83, 16.194], [4.647, 1.661, 23.195], [6.86, 9.47, 19.589], [2.898, 0.368, 23.559], [1.28, 9.96, 17.842], [6.398, 9.498, 22.092], [-0.6, 4.254, 22.109], [1.147, 3.136, 21.813], [4.338, 5.772, 16.037], [6.396, 2.808, 23.629], [8.146, 1.661, 23.197], [8.149, 3.139, 21.816], [8.249, 5.452, 17.552], [0.992, 0.207, 16.022], [7.102, 1.082, 17.767], [6.398, 8.062, 23.625], [1.143, 0.412, 21.608], [8.153, 5.667, 21.628], [8.146, 0.414, 21.608], [1.151, 8.383, 21.805], [7.964, 8.374, 17.458], [-0.603, 2.807, 23.63], [4.648, 0.41, 21.607], [5.318, 1.218, 14.477], [2.899, 4.251, 22.102], [1.289, 0.437, 19.574], [1.214, 7.314, 18.905], [4.754, 5.446, 19.519], [2.901, 8.064, 23.624], [1.117, 5.478, 19.459], [5.629, 0.672, 16.567], [2.655, 3.209, 17.34], [4.185, 7.324, 18.952], [4.268, 2.151, 16.646], [4.65, 6.914, 23.204], [6.814, 6.884, 14.31], [5.986, 6.722, 16.788], [4.744, 9.559, 17.404], [6.396, 0.366, 23.564], [2.902, 5.619, 23.576], [2.738, 9.599, 19.875], [4.28, 4.606, 17.704], [2.716, 6.76, 16.775], [2.9, 9.499, 22.088], [1.801, 2.127, 18.738], [2.896, 4.638, 19.945], [6.4, 5.62, 23.582], [1.16, 4.706, 17.594], [8.15, 8.385, 21.814], [9.881, 10.251, 19.714], [7.958, 5.211, 19.47], [4.65, 3.135, 21.81], [-0.593, 5.62, 23.585], [1.146, 1.661, 23.196], [6.349, 4.157, 19.904], [5.97, 8.189, 18.378], [8.356, 10.193, 18.416], [6.563, 6.642, 19.548], [-0.599, 9.501, 22.09], [-0.606, 0.366, 23.565], [8.152, 6.918, 23.21], [2.647, 8.439, 18.071], [6.399, 4.253, 22.107], [1.635, 6.954, 14.469], [2.897, 2.808, 23.625], [-0.596, 8.064, 23.624], [4.904, 6.532, 12.371], [1.34, 5.75, 16.101], [3.588, 2.583, 14.379], [0.252, 7.893, 12.422], [2.615, 4.489, 15.547], [7.991, 7.414, 13.139], [6.052, 9.206, 13.001], [4.184, 7.53, 14.796], [8.978, 8.25, 14.41], [-0.384, 6.265, 15.655], [3.046, 1.515, 12.449], [-0.093, 7.087, 14.048], [7.113, 10.092, 15.407], [1.305, 10.284, 12.312], [8.9, 10.071, 14.911], [5.391, 7.727, 13.534], [0.016, 1.456, 12.21], [0.177, 10.199, 14.28], [6.494, 0.12, 13.832], [1.848, 1.958, 15.766]]}, "run_times": ["melt and quench of 2 cells with the learned potential PET-MAD, 64 runs (164 atoms): 2,008 to 5,995 s each on 4 vCPUs (AMD EPYC, Intel Xeon).", "r²SCAN relaxation, 128 runs (164 atoms): 88 to 833 s each on 16 vCPUs (AMD EPYC, Intel Xeon).", "HSE06 single point, 4 runs (164 atoms): 411 to 614 s each on 16 vCPUs (AMD EPYC)."]}